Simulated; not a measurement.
{"formula": "AgBF4", "space_group": "Pnma", "property": "shifts of the vibrations at Γ with pressure", "method": {"name": "harmonic modes at Γ, from force constants by perturbation theory in r²SCAN, in cells with 2% less and more volume, with the shape and atoms relaxed", "program": "The DFT code, with our own scripts for the modes and their slopes", "known_error": "In our tests on 14 insulators without moments, half of 62 measured slopes, all under 10 cm⁻¹ per GPa, were met within 0.4, and nine in ten within 1.1."}, "notes": ["A Grüneisen parameter is −d ln ν/d ln V, and a slope is that times the frequency over the bulk modulus, both at zero pressure and 0 K.", "Under 50 cm⁻¹ neither a Grüneisen parameter nor a slope counts as a value, since a small error in the forces can change them much.", "In our tests, two codes' Grüneisen parameters differed by up to 0.15 for lines above 170 cm⁻¹, and mostly by up to 0.4 for those from 90 to 150, and none under 90 was compared. For a line near 90 cm⁻¹ that pressure softens fast, they were −5.9 and −4.4.", "Polar modes are taken at their transverse frequencies.", "The remaining notes are on the crystal's structure and ground state.", "r²SCAN puts Cu's and Ag's filled d levels too high, so such a compound's gap is typically 1 to 2 eV too narrow, and can close."], "structure": {"cell": {"a": 8.016, "b": 5.25, "c": 6.709}, "sites": [["Ag", "4c", 0.1791, 0.25, 0.1675], ["B", "4c", 0.0665, 0.25, 0.6847], ["F", "4c", 0.2008, 0.25, 0.5523], ["F", "4c", 0.4153, 0.25, 0.9164], ["F", "8d", 0.0768, 0.0321, 0.8076]], "relaxed_in": "r²SCAN", "starting_structure": "a measured one from the Crystallography Open Database"}, "values": {"highest_mode_slope_cm-1_per_GPa": 3.8, "highest_mode_gruneisen_parameter": 0.14, "least_gruneisen_parameter_of_modes_from_50_cm-1": 0.09, "modes": [{"frequency_cm-1": 28, "symmetry": "B1g", "allowed_in": "Raman", "gruneisen_parameter": null, "slope_cm-1_per_GPa": null, "kinetic_energy_and_motion": "Ag 65%, F 33%"}, {"frequency_cm-1": 30, "symmetry": "B3g", "allowed_in": "Raman", "gruneisen_parameter": null, "slope_cm-1_per_GPa": null, "kinetic_energy_and_motion": "Ag 67%, F 33%"}, {"frequency_cm-1": 40, "symmetry": "B2u", "allowed_in": "infrared", "gruneisen_parameter": null, "slope_cm-1_per_GPa": null, "kinetic_energy_and_motion": "F 84%; turns BF₄ groups"}, {"frequency_cm-1": 44, "symmetry": "Au", "allowed_in": "neither Raman nor infrared", "gruneisen_parameter": null, "slope_cm-1_per_GPa": null, "kinetic_energy_and_motion": "Ag 84%, F 16%"}, {"frequency_cm-1": 48, "symmetry": "Ag", "allowed_in": "Raman", "gruneisen_parameter": null, "slope_cm-1_per_GPa": null, "kinetic_energy_and_motion": "Ag 86%"}, {"frequency_cm-1": 59, "symmetry": "B2g", "allowed_in": "Raman", "gruneisen_parameter": 1.0, "slope_cm-1_per_GPa": 1.5, "kinetic_energy_and_motion": "Ag 87%"}, {"frequency_cm-1": 61, "symmetry": "B3u", "allowed_in": "infrared", "gruneisen_parameter": 1.9, "slope_cm-1_per_GPa": 2.7, "kinetic_energy_and_motion": "Ag 58%, F 41%"}, {"frequency_cm-1": 63, "symmetry": "Au", "allowed_in": "neither Raman nor infrared", "gruneisen_parameter": 3.9, "slope_cm-1_per_GPa": 5.8, "kinetic_energy_and_motion": "F 96%; turns BF₄ groups"}, {"frequency_cm-1": 64, "symmetry": "Ag", "allowed_in": "Raman", "gruneisen_parameter": 2.5, "slope_cm-1_per_GPa": 3.8, "kinetic_energy_and_motion": "Ag 50%, F 46%"}, {"frequency_cm-1": 76, "symmetry": "B1u", "allowed_in": "infrared", "gruneisen_parameter": 2.1, "slope_cm-1_per_GPa": 3.8, "kinetic_energy_and_motion": "F 68%, Ag 27%"}, {"frequency_cm-1": 76, "symmetry": "B1g", "allowed_in": "Raman", "gruneisen_parameter": 3.8, "slope_cm-1_per_GPa": 6.8, "kinetic_energy_and_motion": "F 98%; turns BF₄ groups"}, {"frequency_cm-1": 77, "symmetry": "Au", "allowed_in": "neither Raman nor infrared", "gruneisen_parameter": 4.0, "slope_cm-1_per_GPa": 7.2, "kinetic_energy_and_motion": "F 89%; shifts BF₄ groups"}, {"frequency_cm-1": 77, "symmetry": "B3u", "allowed_in": "infrared", "gruneisen_parameter": 1.6, "slope_cm-1_per_GPa": 2.9, "kinetic_energy_and_motion": "F 52%, Ag 44%"}, {"frequency_cm-1": 79, "symmetry": "B3g", "allowed_in": "Raman", "gruneisen_parameter": 3.6, "slope_cm-1_per_GPa": 6.8, "kinetic_energy_and_motion": "F 84%, Ag 15%; turns BF₄ groups"}, {"frequency_cm-1": 84, "symmetry": "Ag", "allowed_in": "Raman", "gruneisen_parameter": 1.9, "slope_cm-1_per_GPa": 3.8, "kinetic_energy_and_motion": "F 52%, Ag 47%"}, {"frequency_cm-1": 92, "symmetry": "B1u", "allowed_in": "infrared", "gruneisen_parameter": 2.8, "slope_cm-1_per_GPa": 6.1, "kinetic_energy_and_motion": "Ag 97%"}, {"frequency_cm-1": 93, "symmetry": "B2u", "allowed_in": "infrared", "gruneisen_parameter": 3.4, "slope_cm-1_per_GPa": 7.4, "kinetic_energy_and_motion": "F 70%, Ag 26%"}, {"frequency_cm-1": 97, "symmetry": "B3g", "allowed_in": "Raman", "gruneisen_parameter": 3.9, "slope_cm-1_per_GPa": 8.8, "kinetic_energy_and_motion": "F 81%, Ag 17%; turns BF₄ groups"}, {"frequency_cm-1": 100, "symmetry": "B3u", "allowed_in": "infrared", "gruneisen_parameter": 3.6, "slope_cm-1_per_GPa": 8.5, "kinetic_energy_and_motion": "F 80%; shifts BF₄ groups"}, {"frequency_cm-1": 100, "symmetry": "B1g", "allowed_in": "Raman", "gruneisen_parameter": 3.0, "slope_cm-1_per_GPa": 7.1, "kinetic_energy_and_motion": "F 68%, Ag 31%"}, {"frequency_cm-1": 105, "symmetry": "B2g", "allowed_in": "Raman", "gruneisen_parameter": 2.1, "slope_cm-1_per_GPa": 5.3, "kinetic_energy_and_motion": "F 50%, Ag 49%"}, {"frequency_cm-1": 109, "symmetry": "B2g", "allowed_in": "Raman", "gruneisen_parameter": 2.4, "slope_cm-1_per_GPa": 6.2, "kinetic_energy_and_motion": "F 57%, Ag 41%"}, {"frequency_cm-1": 110, "symmetry": "Au", "allowed_in": "neither Raman nor infrared", "gruneisen_parameter": 2.1, "slope_cm-1_per_GPa": 5.6, "kinetic_energy_and_motion": "F 88%; turns BF₄ groups"}, {"frequency_cm-1": 115, "symmetry": "B3g", "allowed_in": "Raman", "gruneisen_parameter": 1.8, "slope_cm-1_per_GPa": 5.0, "kinetic_energy_and_motion": "F 92%; shifts BF₄ groups"}, {"frequency_cm-1": 118, "symmetry": "B1u", "allowed_in": "infrared", "gruneisen_parameter": 2.4, "slope_cm-1_per_GPa": 6.8, "kinetic_energy_and_motion": "F 75%, Ag 20%"}, {"frequency_cm-1": 118, "symmetry": "Ag", "allowed_in": "Raman", "gruneisen_parameter": 3.1, "slope_cm-1_per_GPa": 8.8, "kinetic_energy_and_motion": "F 86%; shifts BF₄ groups"}, {"frequency_cm-1": 129, "symmetry": "B2g", "allowed_in": "Raman", "gruneisen_parameter": 3.1, "slope_cm-1_per_GPa": 9.5, "kinetic_energy_and_motion": "F 81%; shifts BF₄ groups"}, {"frequency_cm-1": 132, "symmetry": "B2u", "allowed_in": "infrared", "gruneisen_parameter": 2.4, "slope_cm-1_per_GPa": 7.5, "kinetic_energy_and_motion": "F 95%; turns BF₄ groups"}, {"frequency_cm-1": 134, "symmetry": "B1g", "allowed_in": "Raman", "gruneisen_parameter": 2.3, "slope_cm-1_per_GPa": 7.3, "kinetic_energy_and_motion": "F 90%; shifts BF₄ groups"}, {"frequency_cm-1": 140, "symmetry": "B2g", "allowed_in": "Raman", "gruneisen_parameter": 2.8, "slope_cm-1_per_GPa": 9.3, "kinetic_energy_and_motion": "F 75%; shifts BF₄ groups"}, {"frequency_cm-1": 141, "symmetry": "B3u", "allowed_in": "infrared", "gruneisen_parameter": 2.9, "slope_cm-1_per_GPa": 9.8, "kinetic_energy_and_motion": "F 63%, Ag 32%"}, {"frequency_cm-1": 149, "symmetry": "Ag", "allowed_in": "Raman", "gruneisen_parameter": 3.5, "slope_cm-1_per_GPa": 12.5, "kinetic_energy_and_motion": "F 78%; shifts BF₄ groups"}, {"frequency_cm-1": 167, "symmetry": "B1u", "allowed_in": "infrared", "gruneisen_parameter": 2.3, "slope_cm-1_per_GPa": 9.1, "kinetic_energy_and_motion": "F 90%; shifts BF₄ groups"}, {"frequency_cm-1": 350, "symmetry": "Ag", "allowed_in": "Raman", "gruneisen_parameter": 0.32, "slope_cm-1_per_GPa": 2.7, "kinetic_energy_and_motion": "F 100%; bends BF₄ groups"}, {"frequency_cm-1": 351, "symmetry": "B1g", "allowed_in": "Raman", "gruneisen_parameter": 0.36, "slope_cm-1_per_GPa": 3.0, "kinetic_energy_and_motion": "F 100%; bends BF₄ groups"}, {"frequency_cm-1": 351, "symmetry": "B2g", "allowed_in": "Raman", "gruneisen_parameter": 0.33, "slope_cm-1_per_GPa": 2.7, "kinetic_energy_and_motion": "F 100%; bends BF₄ groups"}, {"frequency_cm-1": 353, "symmetry": "B2u", "allowed_in": "infrared", "gruneisen_parameter": 0.19, "slope_cm-1_per_GPa": 1.6, "kinetic_energy_and_motion": "F 100%; bends BF₄ groups"}, {"frequency_cm-1": 355, "symmetry": "B1u", "allowed_in": "infrared", "gruneisen_parameter": 0.29, "slope_cm-1_per_GPa": 2.4, "kinetic_energy_and_motion": "F 100%; bends BF₄ groups"}, {"frequency_cm-1": 356, "symmetry": "B3g", "allowed_in": "Raman", "gruneisen_parameter": 0.33, "slope_cm-1_per_GPa": 2.8, "kinetic_energy_and_motion": "F 100%; bends BF₄ groups"}, {"frequency_cm-1": 368, "symmetry": "Au", "allowed_in": "neither Raman nor infrared", "gruneisen_parameter": 0.36, "slope_cm-1_per_GPa": 3.2, "kinetic_energy_and_motion": "F 100%; bends BF₄ groups"}, {"frequency_cm-1": 370, "symmetry": "B3u", "allowed_in": "infrared", "gruneisen_parameter": 0.4, "slope_cm-1_per_GPa": 3.5, "kinetic_energy_and_motion": "F 100%; bends BF₄ groups"}, {"frequency_cm-1": 506, "symmetry": "Au", "allowed_in": "neither Raman nor infrared", "gruneisen_parameter": 0.09, "slope_cm-1_per_GPa": 1.1, "kinetic_energy_and_motion": "F 92%; bends BF₄ groups"}, {"frequency_cm-1": 509, "symmetry": "B2u", "allowed_in": "infrared", "gruneisen_parameter": 0.13, "slope_cm-1_per_GPa": 1.6, "kinetic_energy_and_motion": "F 92%; bends BF₄ groups"}, {"frequency_cm-1": 510, "symmetry": "B1u", "allowed_in": "infrared", "gruneisen_parameter": 0.15, "slope_cm-1_per_GPa": 1.9, "kinetic_energy_and_motion": "F 92%; bends BF₄ groups"}, {"frequency_cm-1": 513, "symmetry": "Ag", "allowed_in": "Raman", "gruneisen_parameter": 0.12, "slope_cm-1_per_GPa": 1.5, "kinetic_energy_and_motion": "F 92%; bends BF₄ groups"}, {"frequency_cm-1": 518, "symmetry": "B2g", "allowed_in": "Raman", "gruneisen_parameter": 0.21, "slope_cm-1_per_GPa": 2.5, "kinetic_energy_and_motion": "F 92%; bends BF₄ groups"}, {"frequency_cm-1": 518, "symmetry": "B3u", "allowed_in": "infrared", "gruneisen_parameter": 0.22, "slope_cm-1_per_GPa": 2.6, "kinetic_energy_and_motion": "F 91%; bends BF₄ groups"}, {"frequency_cm-1": 519, "symmetry": "B1g", "allowed_in": "Raman", "gruneisen_parameter": 0.15, "slope_cm-1_per_GPa": 1.8, "kinetic_energy_and_motion": "F 93%; bends BF₄ groups"}, {"frequency_cm-1": 521, "symmetry": "B3g", "allowed_in": "Raman", "gruneisen_parameter": 0.19, "slope_cm-1_per_GPa": 2.3, "kinetic_energy_and_motion": "F 93%; bends BF₄ groups"}, {"frequency_cm-1": 527, "symmetry": "B3u", "allowed_in": "infrared", "gruneisen_parameter": 0.2, "slope_cm-1_per_GPa": 2.5, "kinetic_energy_and_motion": "F 91%; bends BF₄ groups"}, {"frequency_cm-1": 528, "symmetry": "B1u", "allowed_in": "infrared", "gruneisen_parameter": 0.21, "slope_cm-1_per_GPa": 2.6, "kinetic_energy_and_motion": "F 93%; bends BF₄ groups"}, {"frequency_cm-1": 530, "symmetry": "Ag", "allowed_in": "Raman", "gruneisen_parameter": 0.2, "slope_cm-1_per_GPa": 2.5, "kinetic_energy_and_motion": "F 91%; bends BF₄ groups"}, {"frequency_cm-1": 535, "symmetry": "B2g", "allowed_in": "Raman", "gruneisen_parameter": 0.23, "slope_cm-1_per_GPa": 2.9, "kinetic_energy_and_motion": "F 93%; bends BF₄ groups"}, {"frequency_cm-1": 768, "symmetry": "B3u", "allowed_in": "infrared", "gruneisen_parameter": 0.19, "slope_cm-1_per_GPa": 3.5, "kinetic_energy_and_motion": "F 99%; stretches B–F symmetrically"}, {"frequency_cm-1": 771, "symmetry": "B2g", "allowed_in": "Raman", "gruneisen_parameter": 0.2, "slope_cm-1_per_GPa": 3.6, "kinetic_energy_and_motion": "F 100%; stretches B–F symmetrically"}, {"frequency_cm-1": 772, "symmetry": "B1u", "allowed_in": "infrared", "gruneisen_parameter": 0.24, "slope_cm-1_per_GPa": 4.4, "kinetic_energy_and_motion": "F 99%; stretches B–F symmetrically"}, {"frequency_cm-1": 776, "symmetry": "Ag", "allowed_in": "Raman", "gruneisen_parameter": 0.24, "slope_cm-1_per_GPa": 4.4, "kinetic_energy_and_motion": "F 100%; stretches B–F symmetrically"}, {"frequency_cm-1": 981, "symmetry": "Au", "allowed_in": "neither Raman nor infrared", "gruneisen_parameter": 0.2, "slope_cm-1_per_GPa": 4.7, "kinetic_energy_and_motion": "B 81%, F 19%; stretches B–F antisymmetrically"}, {"frequency_cm-1": 985, "symmetry": "B2u", "allowed_in": "infrared", "gruneisen_parameter": 0.2, "slope_cm-1_per_GPa": 4.7, "kinetic_energy_and_motion": "B 81%, F 19%; stretches B–F antisymmetrically"}, {"frequency_cm-1": 1002, "symmetry": "B3g", "allowed_in": "Raman", "gruneisen_parameter": 0.2, "slope_cm-1_per_GPa": 4.8, "kinetic_energy_and_motion": "B 81%, F 19%; stretches B–F antisymmetrically"}, {"frequency_cm-1": 1009, "symmetry": "B1g", "allowed_in": "Raman", "gruneisen_parameter": 0.2, "slope_cm-1_per_GPa": 4.7, "kinetic_energy_and_motion": "B 81%, F 19%; stretches B–F antisymmetrically"}, {"frequency_cm-1": 1030, "symmetry": "B1u", "allowed_in": "infrared", "gruneisen_parameter": 0.15, "slope_cm-1_per_GPa": 3.7, "kinetic_energy_and_motion": "B 80%, F 20%; stretches B–F antisymmetrically"}, {"frequency_cm-1": 1031, "symmetry": "Ag", "allowed_in": "Raman", "gruneisen_parameter": 0.13, "slope_cm-1_per_GPa": 3.3, "kinetic_energy_and_motion": "B 80%, F 20%; stretches B–F antisymmetrically"}, {"frequency_cm-1": 1037, "symmetry": "B3u", "allowed_in": "infrared", "gruneisen_parameter": 0.17, "slope_cm-1_per_GPa": 4.2, "kinetic_energy_and_motion": "B 78%, F 22%; stretches B–F antisymmetrically"}, {"frequency_cm-1": 1065, "symmetry": "Ag", "allowed_in": "Raman", "gruneisen_parameter": 0.21, "slope_cm-1_per_GPa": 5.3, "kinetic_energy_and_motion": "B 79%, F 21%; stretches B–F antisymmetrically"}, {"frequency_cm-1": 1078, "symmetry": "B3u", "allowed_in": "infrared", "gruneisen_parameter": 0.11, "slope_cm-1_per_GPa": 2.9, "kinetic_energy_and_motion": "B 79%, F 21%; stretches B–F antisymmetrically"}, {"frequency_cm-1": 1086, "symmetry": "B2g", "allowed_in": "Raman", "gruneisen_parameter": 0.2, "slope_cm-1_per_GPa": 5.2, "kinetic_energy_and_motion": "B 79%, F 21%; stretches B–F antisymmetrically"}, {"frequency_cm-1": 1099, "symmetry": "B2g", "allowed_in": "Raman", "gruneisen_parameter": 0.2, "slope_cm-1_per_GPa": 5.3, "kinetic_energy_and_motion": "B 80%, F 20%; stretches B–F antisymmetrically"}, {"frequency_cm-1": 1154, "symmetry": "B1u", "allowed_in": "infrared", "gruneisen_parameter": 0.14, "slope_cm-1_per_GPa": 3.8, "kinetic_energy_and_motion": "B 79%, F 21%; stretches B–F antisymmetrically"}], "bulk_modulus_GPa": 42, "percent_change_of_axes_for_1_percent_of_volume": {"a": 0.24, "b": 0.42, "c": 0.34}}, "ground_state": {"method": "r²SCAN", "program": "dft", "energy_above_hull_meV_per_atom": 0, "magnetic_order": "none"}, "notes_on_the_results": {"notes": ["A separate calculation of its harmonic spectrum, by frozen waves, found no imaginary mode at its own wavevectors."]}, "run_times": {"this_property": ["r²SCAN relaxation in a fixed cell, 8 runs (24 atoms, 144 k-points): from 12 s (2 steps) to 27 s (5 steps) on 16 vCPUs (AMD EPYC), summing to 2.2 min.", "r²SCAN DFPT Γ-point phonons with their ground state, 3 runs (24 atoms, 36 k-points): 27 to 43 s each on 16 vCPUs (AMD EPYC), summing to 1.9 min.", "Together these used 65 vCPU-minutes."]}}